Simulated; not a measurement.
{"film": "amorphous In–Zn oxide (In:Zn = 1:2)", "defect": "an added H₂ molecule", "series": "H₂ molecules in amorphous In–Zn oxide (In:Zn = 1:2), from site to site", "method": "Plane-wave PAW DFT in our DFT code, at the one k-point (¼, ¼, ¼) and at the film's own fixed lattice. r²SCAN found the structures, with the middle of a smooth cutoff at 330 eV in the searches and then at 540 eV. HSE06, DD-PBE0 and HISS are single points at those structures, at 510 eV. DD-PBE0 has 1/ε∞ = 0.249 of exact exchange, by the film's calculated ε∞, and HISS is a double range-separated hybrid. An even number of electrons was relaxed without spin, and then tested for a lower magnetic state in r²SCAN, but in the hybrids only at saddles with a narrow gap. \"HSE06, relaxed\" is no single point, but has each structure converged again in HSE06. At each charge DFT relaxed starting structures about the site, and for a full shell that stayed there a learned potential proposed more. The lowest form at the site was taken, which needn't be the lowest in the cell. Where hops were searched, it then settled, step by step, into any lower minimum that it reaches with its electrons kept, either over less than 0.2 eV or, if that minimum is no hop away, by a way no higher than its lowest hop. Values are for the settled form unless they say otherwise. Only intact H₂ was searched, and a split pair may lie lower. Its turning is treated as a harmonic vibration, which is crude in a wide void. A formation energy has the Fermi level at the conduction edge, counts O from ½O₂ and H from ½H₂ at rest, and has Kumagai and Oba's correction for a charge's images. A level (q/q′) is the Fermi level at which those charges tie. Levels are counted from the same method's conduction edge in the perfect cell, with its atoms at rest, so a negative one is in the gap and a positive one in the band. That edge is at Γ, from a 2×2×2 mesh. Electrons that spread over more than a quarter of the atoms are the band's, and give no value. Atoms' shares and charges, lengths and harmonic wavenumbers are r²SCAN's. A free energy adds the ideal gas and three modes for each atom that comes or goes, and no other change in the film's vibrations or edges. To see whether the glass itself had relaxed, each full shell's form was undone, with any missing O put back in the best of up to 25 holes. A form one hop away wasn't, and may include such a gain. It's the end of one of the lowest few hops, and others may end lower. In, Ga and Zn count as bonded to O within 2.65, 2.35 and 2.5 Å, and to H within 2.45, 2.2 and 2.25. A bond to O is broken or made if it passes that by 0.15 Å on both sides. Coordinates are in Å from the O, the vacant site, the H or the middle of two H.", "film's_making": "The film is modelled by 7 cubic, periodic and stoichiometric cells of 156 atoms, with no surface and no hydrogen of their own. A learned potential cooled each from a melt, at 10 K/ps from 1,900 to 700 K, at no pressure. 1 more of this film's cells was dropped for beginning to crystallise. r²SCAN relaxed the cells to zero pressure, though a cube keeps a shear stress of about 1 GPa, and aged them: it put a vacancy (neutral, and +2) or a proton at each O, or a hydride beside each metal atom, relaxed, undid that and relaxed again, and kept any form that was over 0.04 eV lower with no O–O or metal–metal bond. A wider search can still find lower ones. A sputtered or ALD film isn't made so, and its structure may differ.", "known_errors": "At 34 sites r²SCAN's search was repeated with twice the effort and another seed. Of their 60 forms, 49 kept their energy within 0.05 eV. Seven came out lower, by up to 0.4 eV (about 30% of r²SCAN's gap), and four higher, by up to 0.75. Forms in five compositions were relaxed again in cells eight times as large, in r²SCAN at the lower cutoff and with no new search. Some bare vacancies then gave their electrons to the band, and fell by 0.4 to 1.5 eV (30% of r²SCAN's gap or more), so the small cell can hold forms that a film wouldn't. They were all three neutral ones whose filled level lay within 0.3 eV of the conduction edge, three of 13 from there to 0.7, and seven of nine at +1 within 0.6, but none of 13 deeper forms. With electrons kept at the defect, 39 levels moved by 0.05 eV (root mean square; 4% of that gap), and 81 formation energies by 0.06, but 20 others, in which more than five atoms move over 0.5 Å, by 0.18 (15%). At the same structures, 16 r²SCAN levels differed in VASP by 0.04 eV, and 40 formation energies by 0.07 (root mean squares; 3 and 5% of the gap). From each method's conduction edge, 29 levels lay on average 0.57 eV higher in r²SCAN than in the RPA with G₀W₀'s edge, and 0.40 higher in HSE06 (19 and 14% of G₀W₀'s gap). DD-PBE0's and HISS's differed from the RPA's by 2 and 5% of it (root mean squares), though their gaps are 17% wider.", "lab_check": "We found no measured energy of H₂ in such a film, so that is unchecked. In crystalline ZnO, r²SCAN's harmonic H–H stretch was 1.4% under the one that measured lines imply.", "cell": {"atoms": "In24 Zn48 O84", "side_Å": 12.44, "film's_density_g/cm³": 6.17}, "site": "cell 3, site 130, an O that was chosen beside its cell's widest void", "cell's_gap_eV": {"r²SCAN": 0.9, "HSE06": 1.99, "DD-PBE0": 2.67, "HISS": 2.89, "HSE06, relaxed": 2.07}, "charges": [{"charge": "0", "starting_structures": "33, of which 8 went to another place or bonding", "hydrogen_is": "one H on metal and a hydroxyl", "hydrogen": [{"nearest_O_Å": 0.993, "next_O_Å": 2.55, "between_those_O_Å": 2.83, "nearest_O's_metals": "Zn at 1.96 Å (4 O), Zn at 2.00 Å (5 O), In at 2.20 Å (6 O)", "other_H_Å": 1.541, "Bader_charge_e": 0.57}, {"nearest_O_Å": 2.522, "its_metals": "Zn at 1.61 Å (3 O)", "other_H_Å": 1.541, "Bader_charge_e": -0.44}], "from_the_chosen_site_Å": 3.03, "film's_change": {"furthest_move": "O by 0.41 Å", "bonds_broken": "1 Zn–O"}, "atoms_within_3.5_Å_xyz": "H -0.38 -0.24 0.63; H 0.38 0.24 -0.63; Zn -1.00 0.03 -1.43; O -0.87 -0.73 1.34; Zn 2.01 -1.20 0.27; O -2.40 1.00 -0.30; O 0.64 -2.52 -0.45; O 1.92 -0.07 1.93; O -1.71 -1.89 -1.54; Zn 0.22 -0.49 2.95; O 0.10 2.70 1.33; In -1.34 -2.67 0.42; Zn -2.63 0.19 1.58; O 3.17 -0.18 -0.96; In 2.18 2.08 1.66", "H's_wavenumbers_cm⁻¹": [3114, 1558, 1097, 969, 761, 566], "formation_energy_eV": {"r²SCAN": -0.14, "HSE06": -0.1, "DD-PBE0": -0.11, "HISS": -0.22, "HSE06, relaxed": -0.1}, "to_add_for_a_free_energy_eV": {"for its H, against 0.05 bar of H₂": {"100 °C": 0.73, "250 °C": 0.98, "400 °C": 1.22}}}], "notes": ["At charge 0, it settled outside the places or the bonding that were searched, and the values are for where it went."], "note_on_the_runs": "A run of rough relaxations has up to four, with the time of all and the steps of the longest.", "run_times": ["rough r²SCAN relaxations of a search, in our DFT code, 11 runs (156 to 158 atoms): 32 to 292 s each on 8 vCPUs (AMD EPYC).", "relaxations with a learned potential, and not DFT (158 atoms): 6 s on one shared H100.", "rough r²SCAN relaxations of a search, in our DFT code (156 atoms): 69 s on 4 vCPUs (AMD EPYC).", "r²SCAN relaxation and single point, in our DFT code, 2 runs (156 to 158 atoms): 123 to 125 s each on 8 vCPUs (AMD EPYC).", "single points in HSE06, DD-PBE0, HISS, with the search for lower states, in our DFT code (158 atoms): 38 s on one H100.", "HSE06 relaxation and single point, in our DFT code (158 atoms): 25 s on one H100.", "r²SCAN force constants by finite differences, in our DFT code (158 atoms): 379 s on 8 vCPUs (AMD EPYC).", "the molecule H₂ in each method, in our DFT code (2 atoms): 80 s on one H200.", "single points in HSE06, DD-PBE0, HISS, with the search for lower states, in our DFT code (156 atoms): 35 s on one H200.", "HSE06 relaxation and single point, in our DFT code (156 atoms): 18 s on one H200.", "single points in r²SCAN, HSE06, DD-PBE0, HISS, with the search for lower states, in our DFT code (156 atoms): 93 s on one H200.", "single points in HSE06, with the search for lower states, in our DFT code (156 atoms): 37 s on one H200."]}